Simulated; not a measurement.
{"formula": "Sn2O3", "space_group": "R-3", "property": "Seebeck coefficient against doping and temperature", "of": {"carriers": "electrons"}, "method": {"name": "Boltzmann equation at a constant relaxation time, on r²SCAN's bands with spin–orbit coupling and without rVV10", "program": "The DFT code and BoltzTraP2 26.3.1", "known_error": "In our only tests with gaps over 1 eV in r²SCAN, on three oxides and TiCoSb, whose gaps reach 2.2 eV, it fell short of all 14 measured coefficients, typically by a third."}, "notes": ["BoltzTraP2 interpolated the bands from 388 k-points that symmetry leaves distinct, and misses further points near the edges by about 1 meV.", "Each mass is that of one parabolic band with as many electrons and the same conductivity or Seebeck coefficient.", "The values without an axis are for grains of all orientations side by side.", "While one sign of carrier conducts, the coefficient depends on how the relaxation time changes with energy, and not on its length. The second set of values has scattering in proportion to the density of states, which in doped crystals missed measurements by more, nearly always falling short, and sometimes had the wrong sign.", "Doping only moves the Fermi level in the static crystal's bands, which is crude at 10²¹ per cm³. Phonon drag and polarons are left out, and whether the crystal can be so doped or so heated isn't calculated.", "The remaining notes are on the crystal's structure and ground state.", "The gap in r²SCAN+rVV10 is typically 20 to 30% too narrow, by our tests."], "caution": "Some of these results are doubtful; see the notes after them.", "values": {"net_doping_per_cm3": [1e+18, 1e+19, 1e+20, 1e+21], "seebeck_coefficient_microvolt_per_K": {"300 K": [-692, -494, -298, -117], "600 K": [-763, -565, -367, -171], "900 K": [-794, -596, -397, -199]}, "seebeck_coefficient_with_scattering_by_density_of_states_microvolt_per_K": {"300 K": [-641, -444, -254, -101], "600 K": [-738, -540, -344, -158], "900 K": [-784, -586, -388, -196]}, "seebeck_coefficient_by_axis_microvolt_per_K": {"a": {"300 K": [-685, -487, -291, -112], "600 K": [-756, -558, -360, -165], "900 K": [-788, -589, -391, -193]}, "c": {"300 K": [-720, -522, -326, -133], "600 K": [-784, -585, -387, -188], "900 K": [-811, -613, -414, -214]}}, "conductivity_over_relaxation_time_1e18_per_ohm_m_s": {"300 K": [0.026, 0.26, 2.5, 24], "600 K": [0.024, 0.24, 2.4, 23], "900 K": [0.022, 0.22, 2.2, 21]}, "conductivity_over_relaxation_time_by_axis_1e18_per_ohm_m_s": {"a": {"300 K": [0.031, 0.3, 3.0, 27], "600 K": [0.027, 0.27, 2.6, 25], "900 K": [0.024, 0.24, 2.4, 22]}, "c": {"300 K": [0.016, 0.16, 1.6, 18], "600 K": [0.018, 0.18, 1.8, 18], "900 K": [0.018, 0.18, 1.8, 18]}}, "fermi_level_above_the_conduction_band_bottom_eV": {"300 K": [-0.14, -0.08, -0.02, 0.07], "600 K": [-0.34, -0.22, -0.1, 0.04], "900 K": [-0.55, -0.38, -0.19, 0.01]}, "conductivity_mass_in_electron_masses": {"300 K": [1.1, 1.1, 1.1, 1.2], "600 K": [1.2, 1.2, 1.2, 1.2], "900 K": [1.3, 1.3, 1.3, 1.3]}, "seebeck_mass_in_electron_masses": {"300 K": [4.7, 4.7, 4.7, 4.4], "600 K": [4.0, 4.0, 4.0, 3.7], "900 K": [3.4, 3.4, 3.4, 3.2]}, "highest_power_factor_over_relaxation_time_1e10_W_per_m_K2_s": {"300 K": 36, "600 K": 67, "900 K": 83}, "doping_at_that_power_factor_per_cm3": {"300 K": 6e+20, "600 K": 1e+21, "900 K": 1e+21}, "seebeck_coefficient_at_that_power_factor_microvolt_per_K": {"300 K": -157, "600 K": -174, "900 K": -199}, "gap_of_these_bands_eV": 2.72}, "structure": {"cell": {"a": 5.314, "c": 20.602}, "sites": [["Sn", "6c", 0, 0, 0.1072], ["Sn", "6c", 0, 0, 0.3331], ["O", "18f", 0.0009, 0.3472, 0.0541]], "relaxed_in": "r²SCAN+rVV10", "starting_structure": "a calculated one from the Open Quantum Materials Database"}, "ground_state": {"method": "r²SCAN+rVV10", "program": "dft", "energy_above_hull_meV_per_atom": 85, "magnetic_order": "none"}, "notes_on_the_results": {"notes": ["The bands have a gap of 2.72 eV, against a gap of 2.73 eV without spin–orbit coupling.", "Within 0.3 eV of their bottom, the conduction bands have minima at a point near k = (0.33, 0.26, 0.36) (6 valleys) and at a point near k = (0.23, −0.01, 1.38) (one valley, 0.03 eV higher). Here k is in the reciprocal axes of the conventional cell. Valleys with a barrier of under 15 meV between them count as one.", "The highest power factor is sought among the dopings of 10¹⁷ to 10²¹ per cm³ that give the coefficient the carriers' own sign, and leave the Fermi level within 0.5 eV of the gap. At 900 K it is still rising at one of those limits.", "The remaining notes are on the crystal's structure and ground state.", "Only estimates put some other structures of this formula higher, so one may still be lower. They rest partly on a stored DFT result in the DFT code's r²SCAN, shifted by a fit to the scale of the DFT code's r²SCAN+rVV10, and partly on a structure that a learned potential relaxed, and DFT didn't."]}, "run_times": {"this_property": ["r²SCAN single point, 2 runs (10 atoms): 5 s (81 k-points) and 8 s (245 k-points) on 4 vCPUs (Intel Xeon).", "r²SCAN single point with band energies, 3 runs (10 atoms, 81 k-points): from 7 s (bands at 33 k-points) to 9 s (bands at 69 k-points) on 4 vCPUs (AMD EPYC), summing to 23 s.", "r²SCAN+SOC single point with band energies, 3 runs (10 atoms, 81 k-points): from 11 s (bands at 43 k-points) to 31 s (bands at 277 k-points) on 16 vCPUs (AMD EPYC), summing to 58 s.", "BoltzTraP2, band interpolation and Boltzmann transport (10 atoms, 4 bands, 388 irreducible k-points): 5 s on 4 vCPUs (Intel Xeon).", "BoltzTraP2, band interpolation and search for valleys (10 atoms, 4 bands, 388 irreducible k-points): 3 s on 4 vCPUs (Intel Xeon).", "Together these used 18 vCPU-minutes."]}}